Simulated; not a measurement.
{"property": "capture of carriers at a defect's level", "host": "monoclinic HfO₂", "formula": "HfO2", "space_group": "P2_1/c", "defect": "Al on a site of Hf next to a vacancy of O", "symbol": "Al_Hf–v_O", "level": "(0/-1)", "lies_on": "site 2 of O's 2 kinds (3 Hf at a mean 2.08 Å in the crystal)", "method": "Every value is calculated by DFT, and not measured, in our plane-wave PAW DFT code. Each is under its method's name: the screened hybrid HSE06; DD-r²SCAN, which is r²SCAN with a share of 1/ε∞ = 0.22 of unscreened exact exchange; the middle-range hybrid HISS; or plain r²SCAN, whose gap is too narrow. The cell has 144 sites, on r²SCAN's lattice, with one mean-value k-point and smooth cutoffs centred on 510 eV (HSE06 and HISS) and 540 eV (DD-r²SCAN and r²SCAN). Each charge's start came from a search of many sites, shapes and spins in r²SCAN and HSE06, on an earlier build. HSE06 relaxed those starts. To find two states that a downhill path joins, one charge's structure is then given the other charge and relaxed. Each method relaxed both states at those spins, and followed each along the line through the minima, with closed shells kept unpolarised. Lower electronic states were searched for at both minima's structures, and not at the other points. The points take a looser SCF tolerance than the default, which moved a test's energy by under 0.2 meV. Where the carrier leaves its orbital on the defect, the difference of the two curves is extended as a straight line. Levels have Kumagai and Oba's correction (Phys. Rev. B 89, 195205), and count from that method's own band edges. The ions beyond the cell are added, as a second vibration that a point charge displaces, to the relaxation energies, Huang–Rhys factors, light, barriers and cross-sections. Cross-sections follow Alkauskas, Yan and Van de Walle (Phys. Rev. B 90, 075202), on each method's anharmonic curves. All take HSE06's electron–phonon coupling with the bands within 26 meV of the edge, uncorrected for the cell's charge, and a point charge's Sommerfeld factor at HSE06's harmonic mean mass. That analysis is by our own code. There is no spin–orbit coupling, dispersion term, vibrational entropy or narrowing of the gap by vibrations.", "lab_check": {"result": "This kind missed most of the marks that were set before it was compared with measurements. Only its levels passed. The figures are HSE06's, mostly for Si, Ge and GaN, and no gate oxide or silicon nitride was checked.", "levels": "Passed in HSE06 and DD-r²SCAN, and missed in the other two. 55 of 57 were found, and missed by 0.13 eV on average (10% of the gap), and by up to 0.67. DD-r²SCAN's missed by 0.13, HISS's by 0.18 and r²SCAN's by 0.28. Differences within a host missed by 0.14 eV, which is 90% of their mean size, though those over 0.2 eV had the right sign in 93% of pairs. The only three in oxides (Ga₂O₃ and ZnO) were all about 0.4 eV too shallow (34 to 71% of their depth). HSE06's gaps of GaN and AlN are 8% too narrow, and the other hybrids' 5 to 16% too wide. Oxides' gaps may be further off.", "relaxation_energies": "Missed. 20 were too large by 0.17 eV on average (53% of the measured mean), as an offset and not a factor, and the other hybrids' were larger still. In GaN about 0.07 eV of that comes from how the measured ones are defined. Changes within a host were good to 28%, and those over 0.1 eV had the right sign in 96% of pairs. Ten phonon energies were 37% too low, largely as they leave out the ions beyond the cell.", "light": "Missed. All 16 energies were too low, by 0.45 eV on average (17%; DD-r²SCAN's missed by 12% and HISS's by 11%) and by up to 1.3 in ZnO, though changes over 0.2 eV within a host all had the right sign. Ten widths in GaN were within 11% on average, but their order was unreliable.", "cross_sections": "Missed badly. 30 of 44 got a value. The 16 that release under three times their relaxation energy were off by a median factor of 10, and by up to 10⁵. The other 14 were off by a median factor of about 6,000, and by up to 10¹⁰ or more, nearly all too low, as were all 7 at attractive centres.", "barriers": "Missed. The cross-sections' own had a value for only 11, which missed by 0.02 eV on average, or as much as their size. Of the 16 classical barriers on the curves, 8 were under 0.1 eV, and the rest were 0.12 to 2.3 eV. So a high barrier or a small cross-section here doesn't show that the real capture is slow."}, "known_error": "A random sample, of 69 levels of 25 defects, was repeated in HSE06 in a cell about twice as large, at one k-point. In gaps over 2 eV the levels moved by 0.3% of the gap on average, the relaxation energies by 1.5% of their mean and the barriers by 5% of theirs. In narrower gaps those were 1.3%, 7% and 27%, the last mostly in a few cases. Cross-sections typically moved under twofold, but at worst by over 10⁵ (in Ge). By the later, fuller set of those repeats, about one in nine distances between the minima, and one in seven Huang–Rhys factors, moved by 10% or more. Searching 26 crossings in all coordinates changed their barriers by about 20% of their mean, and lowered 5 by over 0.1 eV. In a small cell, VASP's HSE06 repeated 172 sums of the two relaxation energies to 0.3% of their mean in the wider gaps, and to 0.5% in the narrower. In one more it ended in another electronic state, and was 55% higher. A barrier that rests on an extended curve is rough. Searching 61 defects again, with three times the random moves, found a lower state at 7 of their 183 stable charges (4%).", "definitions": "Q is the mass-weighted distance along the straight line from the higher charge's minimum (x = 0) to the lower's (x = 1). A charge's relaxation energy is its energy at the other's structure above its own minimum. Its phonon energy is from the cell's curvature along Q about that minimum, and its Huang–Rhys factor counts the phonons in its relaxation. A barrier on the curves is the least classical energy at which the two states meet, with the carrier at its band's edge. Tunnelling or a crossing off the line can make a real activation energy far lower, and a repulsive centre's field adds to it. Marcus's is (released − λ)²/4λ, for the mean relaxation energy λ, where the two are within twofold. A capture is inverted if it releases more than the final charge's relaxation energy. Light's energies are vertical ones, between the level and that band's edge. They're given where they lie in the gap and both charges keep the carrier on the defect, and don't show that it glows. A width is at half height, for a Gaussian. It takes one vibration along the line for all those in the cell, and so is narrower than they would give wherever soft and stiff ones both take part. A cross-section is for direct capture by many phonons alone, into one final structure, and is the coefficient over √(3kT/m), with the density-of-states mass. It leaves out capture through excited or hydrogen-like states, other vibrations, Auger capture and light, so a real one can be far larger. The carrier is taken to be in its band, though many oxides trap holes by themselves. A host's atom between the sites, with an empty site beside it, has sometimes just swung aside by about 1 Å, with its bonds whole. A small v is a vacancy.", "notes_with_values_in_HSE06_unless_they_name_another_method": ["In this host HSE06 traps a hole with no defect, about 0.11 eV from its band's edge. So a defect binds one only by as much as its level is deeper than that.", "Some of these results are doubtful; see the notes after them."], "band_gap_eV": {"HSE06": 5.72, "DD-r²SCAN": 6.58, "HISS": 6.58, "r²SCAN": 4.59}, "level_above_valence_band_eV": {"HSE06": 4.85, "DD-r²SCAN": 5.4, "HISS": 5.57, "r²SCAN": 4.08}, "distance_between_the_minima_u½Å": {"HSE06": 3.22, "DD-r²SCAN": 3.07, "HISS": 3.12, "r²SCAN": 3.09}, "longest_move_of_an_atom_Å": {"HSE06": 0.21, "DD-r²SCAN": 0.17, "HISS": 0.17, "r²SCAN": 0.19}, "part_of_each_relaxation_energy_from_ions_beyond_the_cell_eV": 0.28, "states": [{"charge": 0, "net_spin_μB": 1, "structure_in_HSE06": "A 3-fold site of O is empty, 2.46 Å from the Al.", "relaxation_energy_eV": {"HSE06": 1.1, "DD-r²SCAN": 1.08, "HISS": 1.12, "r²SCAN": 1.01}, "phonon_energy_meV": {"HSE06": 26, "DD-r²SCAN": 27, "HISS": 27, "r²SCAN": 26}, "Huang_Rhys_factor": {"HSE06": 35.0, "DD-r²SCAN": 33.0, "HISS": 34.0, "r²SCAN": 32.0}}, {"charge": -1, "net_spin_μB": 0, "structure_in_HSE06": "One Al lies 0.32 Å from a 7-fold site of Hf, with 5 O at 1.85 to 2.13 Å. A 3-fold site of O is empty, 2.25 Å from the Al.", "relaxation_energy_eV": {"HSE06": 0.94, "DD-r²SCAN": 0.95, "HISS": 0.99, "r²SCAN": 0.84}, "phonon_energy_meV": {"HSE06": 24, "DD-r²SCAN": 25, "HISS": 25, "r²SCAN": 23}, "Huang_Rhys_factor": {"HSE06": 31.0, "DD-r²SCAN": 30.0, "HISS": 31.0, "r²SCAN": 27.0}}], "electron_capture": {"reaction": "Al_Hf–v_O(0) + e⁻ → Al_Hf–v_O(-1)", "centre": "neutral", "energy_released_eV": {"HSE06": 0.87, "DD-r²SCAN": 1.18, "HISS": 1.01, "r²SCAN": 0.5}, "barrier_on_the_curves_eV": {"HSE06": 0.0, "DD-r²SCAN": 0.02, "HISS": 0.0, "r²SCAN": 0.04}, "Marcus's_barrier_eV": {"HSE06": 0.01, "DD-r²SCAN": 0.01, "HISS": 0.0, "r²SCAN": 0.05}, "emitted_light_eV": {"DD-r²SCAN": 0.23}, "absorbed_light_that_frees_the_carrier_eV": {"HSE06": 1.97, "DD-r²SCAN": 2.26, "HISS": 2.13, "r²SCAN": 1.52}, "direct_multiphonon_cross_section_at_300_K_cm²": {"HSE06": 5.5e-15, "DD-r²SCAN": 3.6e-15, "HISS": 5.4e-15, "r²SCAN": 1.3e-15}, "its_range_among_the_hybrids_in_decades": 0.2, "in_HSE06": {"coupling_eV_per_u½Å": 0.014, "coupling_taken_at": "Al_Hf–v_O(-1)", "Sommerfeld_factor_at_300_K": 1.0, "coefficient_at_300_K_cm³_per_s": 5.2e-08, "cross_section_cm²": {"150 K": 9e-15, "450 K": 4e-15}, "its_activation_energy_near_300_K_eV": -0.02}}, "hole_capture": {"reaction": "Al_Hf–v_O(-1) + h⁺ → Al_Hf–v_O(0)", "centre": "attractive", "energy_released_eV": {"HSE06": 4.85, "DD-r²SCAN": 5.4, "HISS": 5.57, "r²SCAN": 4.08}, "barrier_on_the_curves_eV": {"HSE06": "over 2.5", "DD-r²SCAN": "over 2.5", "HISS": "over 2.5"}, "Marcus's_barrier_eV": {"HSE06": "over 2.5", "DD-r²SCAN": "over 2.5", "HISS": "over 2.5", "r²SCAN": "over 2.5"}, "emitted_light_eV": {"HSE06": 3.75, "DD-r²SCAN": 4.32, "HISS": 4.45, "r²SCAN": 3.07}, "its_width_at_0_K_eV": {"HSE06": 0.51, "DD-r²SCAN": 0.5, "HISS": 0.51, "r²SCAN": 0.49}, "absorbed_light_that_frees_the_carrier_eV": {"DD-r²SCAN": 6.35, "HISS": 6.56}, "doubts_on_the_cross_section": "In HSE06 the capture releases over three times its relaxation energy, where one vibration gives far too little, and other routes usually take over. An attractive centre often captures much faster through its hydrogen-like states.", "direct_multiphonon_cross_section_at_300_K_cm²": {"HSE06": "under 1e-24", "DD-r²SCAN": "under 1e-24", "HISS": "under 1e-24", "r²SCAN": "under 1e-24"}, "in_HSE06": {"coupling_eV_per_u½Å": 0.0043, "coupling_taken_at": "Al_Hf–v_O(0)", "Sommerfeld_factor_at_300_K": 15.0}}, "agreement_between_methods": {"the_level_lies": {"in the gap's upper half": "HSE06, DD-r²SCAN, HISS and r²SCAN"}, "the_lower_barrier_on_the_curves_is": {"the electron's": "HSE06, DD-r²SCAN, HISS and r²SCAN"}, "the_electron's_capture_is": {"not inverted": "HSE06 and r²SCAN", "inverted": "DD-r²SCAN and HISS"}, "the_hole's_capture_is": {"inverted": "HSE06, DD-r²SCAN, HISS and r²SCAN"}, "range_of_λ_among_the_hybrids_as_percent_of_its_mean": 4}, "atoms_in_HSE06": {"orbital_that_takes_the_carrier": "By Löwdin's projections at x = 0.5 and one k-point, which can make like atoms differ, it has 31% on Hf1 (mostly d), 28% on Hf2 (mostly d) and 15% on Al1 (mostly p), and 3% on the half of the atoms that is furthest from the defect.", "bonds_and_near_distances_that_change_most_Å_from_0_to_-1": ["Hf1–Al1 4.302 → 3.992", "Hf2–Al1 3.952 → 3.659", "Hf2–Hf1 3.405 → 3.258", "O2–Al1 1.846 → 1.970", "Hf1–O11 2.215 → 2.309", "Hf2–O12 2.097 → 2.190", "O4–Al1 1.967 → 2.058", "O5–Al1 2.048 → 2.126", "Hf1–O10 2.100 → 2.176"], "shortest_distances_between_a_vacancy's_neighbours_Å": ["Hf–Hf 3.41 → 3.26 (3.31 in the perfect crystal)", "Hf–Al 3.95 → 3.66 (3.41 in the perfect crystal)", "Hf–Al 4.30 → 3.99 (3.91 in the perfect crystal)"], "columns": "atom | place at x = 0, in Å from the defect's middle | move to x = 1, in Å | moments at x = 0 and 1, in μB | Bader charges likewise", "nearest_atoms": ["Al1 | -0.61 -0.93 0.52 | 0.12 0.14 -0.09 | 0.07 0.00 | 2.55 2.32", "O1 | 1.07 -1.67 0.47 | 0.04 -0.03 0.03 | 0.01 0.00 | -1.48 -1.48", "O2 | -1.62 -2.16 1.45 | 0.04 0.05 -0.05 | 0.00 0.00 | -1.50 -1.48", "O3 | 0.19 0.06 1.93 | 0.00 -0.03 0.09 | 0.02 0.00 | -1.47 -1.47", "O4 | -1.23 -1.92 -1.07 | 0.03 0.00 -0.07 | 0.00 0.00 | -1.49 -1.48", "O5 | -2.07 0.39 1.08 | -0.01 0.06 0.03 | 0.00 0.00 | -1.49 -1.48", "Hf2 | -0.14 1.61 -2.47 | 0.00 -0.07 0.10 | 0.27 0.00 | 2.54 2.23", "O6 | -1.67 0.60 -1.55 | -0.15 0.01 -0.06 | 0.03 0.00 | -1.41 -1.40", "O7 | 1.58 2.66 -2.09 | -0.02 -0.01 -0.02 | 0.03 0.00 | -1.40 -1.38", "O8 | 1.14 3.45 0.50 | 0.01 0.03 0.00 | 0.01 0.00 | -1.37 -1.37", "O9 | 1.05 0.09 -3.11 | 0.00 -0.01 -0.03 | 0.01 0.00 | -1.37 -1.38", "O10 | 3.91 3.14 -1.22 | -0.03 -0.02 -0.01 | 0.01 0.00 | -1.40 -1.41", "O11 | 3.48 3.06 1.39 | -0.01 -0.01 0.01 | 0.01 0.00 | -1.41 -1.41", "O12 | -0.79 3.06 -3.84 | 0.00 -0.01 0.02 | 0.01 0.00 | -1.40 -1.41"]}, "curves_in_HSE06": {"columns": "x | Q in u½Å | the cell's energy in eV above its own minimum, of Al_Hf–v_O(0) | of Al_Hf–v_O(-1). Brackets mark a point that the curve leaves out, as one charge's electrons are changing their state there or before it, and a dash one that wasn't obtained.", "points": ["-1.71 | -5.50 | 2.594 | –", "-1.26 | -4.07 | 1.406 | (2.753)", "-0.83 | -2.69 | 0.606 | (1.968)", "-0.41 | -1.32 | 0.144 | 1.247", "0.00 | 0.00 | 0.000 | 0.653", "0.25 | 0.81 | 0.052 | 0.374", "0.50 | 1.61 | 0.207 | 0.169", "0.75 | 2.42 | 0.463 | 0.043", "1.00 | 3.22 | 0.820 | 0.000", "1.45 | 4.68 | 1.722 | 0.146", "1.92 | 6.18 | 2.977 | 0.608", "2.38 | 7.67 | 4.568 | 1.408", "2.86 | 9.21 | 6.548 | 2.609"]}, "host_crystal": {"primitive_cell_Å": ["5.1136 0.0000 -0.0068", "0.0000 5.1816 0.0000", "-0.8647 0.0000 5.2237"], "supercell_matrix": [[-1, 2, -1], [1, 2, 1], [2, -1, -1]], "nearest_image_Å": 12.4, "means_over_directions_in_r²SCAN": {"optical_permittivity": 4.55, "static_permittivity": 17.6, "mean_longitudinal_optical_phonon_meV": 83}, "masses_of_one_band_and_valley_in_HSE06": {"electron": {"density_of_states": 1.6, "harmonic_mean": 1.3}, "hole": {"density_of_states": 3.1, "harmonic_mean": 2.7}}}, "notes_on_the_results": {"notes_with_values_in_HSE06_unless_they_name_another_method": ["This Al_Hf–v_O(-1) lies 0.26 eV above the lowest that was found at that charge, which lies on site 1 of O's 2 kinds (4 Hf at a mean 2.20 Å in the crystal). The level between the two charges' lowest states, which needs a change of site, is at 4.59 eV from the valence band's edge."]}, "run_times": ["HSE06 relaxation and search for lower electronic states in our DFT code, 4 runs (143 atoms): 33 to 42 s each on one H100.", "HSE06 in our DFT code: both charges' relaxations, the points of both curves, and the searches for lower electronic states (143 atoms): 305 s on one H100.", "HSE06 relaxation of the perfect supercell, and band edges in the primitive cell, in our DFT code (144 atoms): 19 s on one H200.", "HSE06 electron–phonon couplings with the band edges in our DFT code (143 atoms): 183 s on one H100.", "DD-r²SCAN in our DFT code: both charges' relaxations, the points of both curves, and the searches for lower electronic states (143 atoms): 327 s on one H100.", "DD-r²SCAN relaxation of the perfect supercell, and band edges in the primitive cell, in our DFT code (144 atoms): 17 s on one H200.", "HISS in our DFT code: both charges' relaxations, the points of both curves, and the searches for lower electronic states (143 atoms): 319 s on one H100.", "HISS relaxation of the perfect supercell, and band edges in the primitive cell, in our DFT code (144 atoms): 49 s on one H200.", "r²SCAN in our DFT code: both charges' relaxations, the points of both curves, and the searches for lower electronic states (143 atoms): 1,732 s on 32 vCPUs (AMD EPYC 9755).", "r²SCAN relaxation of the perfect supercell, and band edges in the primitive cell, in our DFT code (144 atoms): 20 s on 32 vCPUs (AMD EPYC)."]}